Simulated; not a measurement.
{"formula": "BiNiIrO6", "space_group": "P4_2nm", "property": "effective masses", "method": {"name": "r²SCAN+U without spin–orbit coupling or phonons, as the bare bands' conductivity masses, averaged over each edge's carriers at 300 K", "program": "The DFT code and BoltzTraP2 26.3.1"}, "notes": ["A carrier's mass is the harmonic mean over directions.", "The distance to the next band is the least at one k-point, among the states within 0.1 eV of the edge.", "Spin–orbit coupling on its heavy atoms can change the masses markedly.", "The moments are held in their order, which a real crystal may have lost at 300 K. Another order, even of nearly the same energy, can halve or double a heavy mass.", "These masses can depend strongly on the U, and with the same U two codes differed by a quarter in one of our tests. Real carriers in such a crystal may hop as small polarons, which are left out.", "The remaining notes are on the crystal's structure and ground state.", "The magnetic orders were compared without spin–orbit coupling, which is strong on Ir, and can change which is lowest.", "r²SCAN+U can choose the wrong magnetic order, or give one to a crystal that really has none."], "caution": "Some of these results are doubtful; see the notes after them.", "values": {"electron_mass_mₑ": 0.63, "electron_masses_by_direction_mₑ": {"in the ab plane": 0.71, "along c": 0.51}, "electron_density_of_states_mass_mₑ": 0.55, "effective_density_of_conduction_states_at_300_K_per_cm3": 1e+19, "distance_to_the_next_conduction_band_of_its_spin_eV": 0.06, "hole_mass_mₑ": 9.4, "hole_masses_by_direction_mₑ": {"in the ab plane": 7.2, "along c": 24}, "hole_density_of_states_mass_mₑ": 9.3, "effective_density_of_valence_states_at_300_K_per_cm3": 7.1e+20, "distance_to_the_next_valence_band_of_its_spin_eV": 0.0}, "structure": {"cell": {"a": 4.68, "c": 9.576}, "sites": [["Bi", "2a", 0, 0, 0], ["Ni", "2a", 0, 0, 0.3307], ["Ir", "2a", 0, 0, 0.6668], ["O", "4c", 0.18, 0.18, 0.503], ["O", "4c", 0.1938, 0.1938, 0.8176], ["O", "4c", 0.2079, 0.2079, 0.171]], "relaxed_in": "r²SCAN+U (U = 2.4 eV on Ni)", "starting_structure": "a calculated one from the Alexandria database"}, "ground_state": {"method": "r²SCAN+U", "program": "dft", "energy_above_hull_meV_per_atom": 9, "magnetic_order": "antiferromagnetic"}, "notes_on_the_results": {"notes": ["HSE06 puts a band edge in another valley, so the masses may differ from these.", "The gap of these bands, 0.42 eV, is well under HSE06's, 1.30, but HSE06 can overstate the gaps of such compounds, so either may be the nearer.", "The real crystal may be a metal, without these band edges.", "The magnetic cell is twice as large as the crystal's primitive cell. That folds the bands, so the next band can be the same one, brought from another wavevector.", "The remaining notes are on the crystal's structure and ground state.", "The ground state's band edges weren't searched for again with spin–orbit coupling, so its gap with that may be too wide.", "The crystal has moments on Ir, which has no U, and in our tests on such compounds the gap in r²SCAN+U was typically a third of HSE06's."], "on_the_method": {"known_error": "We have no test on magnets or on bands as narrow as its holes', whose masses depend strongly on the functional and the U, and whose real carriers often hop as small polarons."}}, "run_times": {"this_property": ["r²SCAN+U single point with band energies, 6 runs (36 atoms, 128 k-points, spin-polarised): from 63 s (bands at 20 k-points) to 6.2 min (bands at 320 k-points) on 16 vCPUs (AMD EPYC), summing to 20 min.", "BoltzTraP2, band interpolation and Boltzmann transport (36 atoms, 16 bands, 276 irreducible k-points): 9 s on 4 vCPUs (AMD EPYC).", "Together these used 5.4 vCPU-hours."]}}